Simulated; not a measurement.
{"step": "AlH3* + CuCl* → AlH3Cl* + Cu*", "face": "θ-CuAl₂(101)", "about": "Part of a network of reactions for the thermal atomic layer deposition of CuAl2 on itself. The slab was cut from the crystal at rev-vdW-DF2's lattice (a = 6.044, c = 4.870 Å), and is 6.3 Å thick, with its lowest 42% of atoms held and Al and Cu outermost. In rev-vdW-DF2 its surface energy is 20% above that of the lowest face that was tried, (001), at chemical potentials midway between those of the film's equilibria with its two neighbouring solids. In rev-vdW-DF2's tests of this slab with Cl, CO and an adatom, a finer k-mesh than the energies' moved an energy of adsorption by up to 0.03 eV (2.5%), a wider cell (where the site was the same) by 0.01 eV (1.1%), and more held layers by 0.11 eV (10.4%), where the percentages are of those energies' mean size. By rev-vdW-DF2's static energies this ending would take up more Al even at the film's Al-poor limit, so a lone fragment here binds to a face that would probably be partly covered. The film is taken to be this form of the crystal, though it may grow in another, or be amorphous.", "method": "Plane-wave PAW DFT in our DFT code. rev-vdW-DF2 made the structures and vibrations, from starts that learned potentials proposed, and r²SCAN+rVV10, optB88-vdW and RPBE are single points on those structures. optB88-vdW is close kin to rev-vdW-DF2, so their agreement shows little, and RPBE has no dispersion, so it binds large fragments too weakly. A star marks what is adsorbed. Each fragment is alone in its cell on a clean face, where a film that grows is crowded and rough. Energies are electronic, with no zero-point energy unless they say so. The slab is Al48Cu24, with its lowest 30 atoms held, in a cell of 1.41 nm² by 22.5 Å, with a dipole correction. Its k-mesh is 2×2 shifted for structures and 3×3 shifted for energies, which are extrapolated from a Gaussian smearing of 0.2 eV. Each energy had a search for lower electronic states. rev-vdW-DF2's also tested for a magnet, and the other methods have spin only where it found one. Wavenumbers are with the slab held still, so by the reduced mass the stretch of a bond to one of its atoms is too low, by up to about half where that atom is much the lighter. Reactants and products are each at their lowest found, and apart, from runs that aren't among those timed here. For a metal complex that any cycle doses, a whole silane, H2, O2, O3 and N2O, that is only among the forms in which it lands from the gas. Atoms count as bonded within 1.22 times the sum of their covalent radii plus 0.1 Å, and hollows of different stacking aren't told apart.", "search": "The learned potential PET-MAD began 18 scans and 40 guesses with the bonds half made, and refined the lowest, which it also tried at 24 other places. Another learned potential climbed from 32 copies of the lowest tops. DFT tried 3 of the lowest paths, and a lower one may exist. Moves between sites and conformers are taken to be faster than the step. One calculator jumped between all these structures, which is the likely cause of any warning on its trajectory's energy.", "known_errors": ["Against 15 barriers of small molecules on Ru, Rh, Ir and NiAl, derived from measurements (three are those of functionals that match molecular beams, one of them RPBE), the mean absolute error was 0.41 eV (46% of the mean size) in rev-vdW-DF2, 0.50 (55%) in r²SCAN+rVV10, 0.35 (39%) in optB88-vdW and 0.16 (18%) in RPBE. On average rev-vdW-DF2 put the 7 from the gas 0.56 eV (77%) too low, the 5 splittings on the surface 0.29 eV (31%) too low and the 3 recombinations 0.28 eV (22%) too high. In rev-vdW-DF2, 29 differences between them of over 0.2 eV (0.87 on average) were 58% off, and 86% had the right sign. So rev-vdW-DF2 missed our pass mark (0.2 eV and 25%, with differences under 50% off and 85% right in sign). RPBE met it. Trends between faces are barely tested. No measured case had a halogen, a precursor or a large ligand, or was on Mo or a silicide.", "In all 26 whole reactions that were checked against tabulated enthalpies (of metal halides, carbonyls and RuO₄), all four methods put the way from the gaseous precursor to the film too far uphill, by a mean 1.6 to 1.9 eV a molecule (47% to 57% of the mean size). Their spread doesn't show this error, and how it's shared among the steps is unknown.", "A random 162 steps were searched again on PET-MAD alone, about three times as hard and from another seed. In rev-vdW-DF2 its top was over 0.1 eV lower (about 14% of a typical barrier) in 24, and that much higher in 11. Only 10 of the lower ones were converged saddles that lead to the products, and those were at most 0.5 eV lower.", "As a test of the program alone, VASP made r²SCAN+rVV10 single points on the same structures for 1099 steps of smaller fragments without spin. Its barriers differed from our DFT code's by a mean 0.004 eV (0.6% of their mean size), and by at most 0.03."], "outcome": "The top is a saddle that was converged on DFT's forces, with a negative curvature along its mode. DFT relaxations from its two sides gave the structures before and after it. Those could stop at 0.05 eV/Å, so either may be a shelf and no true minimum.", "top_above_the_reactants_eV": {"rev-vdW-DF2": 0.26, "r²SCAN+rVV10": 0.27, "optB88-vdW": 0.21, "RPBE": 0.26, "range": "0.06 eV, 24% of their mean size (0.06 eV without RPBE)"}, "reaction_energy_eV": {"rev-vdW-DF2": 0.03, "r²SCAN+rVV10": 0.02, "optB88-vdW": 0.02, "RPBE": 0.01, "range": "0.02 eV, of values near zero (0.01 eV without RPBE)", "signs": "too near zero to tell"}, "rates": {"about": "By transition-state theory, at kT/h over the highest in free energy of the top and the two sides, with no tunnelling, diffusion or count of equivalent paths. Where two fragments meet, a constant is per site, and is to be multiplied by both coverages. The adsorbate's atoms vibrate harmonically on a rigid slab, with imaginary modes and those under 50 cm⁻¹ raised to that, which understates the entropy of what is loosely bound.", "°C": [200, 300, 400], "forward": {"rev-vdW-DF2_zero_point_change_to_the_top_eV": -0.01, "rev-vdW-DF2_prefactor_over_the_top_at_300_°C_per_s": "2.4e+12", "log10_rate_constant_per_s": {"rev-vdW-DF2": [9.6, 10.1, 10.5], "r²SCAN+rVV10": [9.5, 10.0, 10.4], "optB88-vdW": [10.2, 10.6, 10.8], "RPBE": [9.6, 10.1, 10.5], "range": [0.7, 0.6, 0.4], "range_without_RPBE": [0.7, 0.6, 0.4]}}, "backward": {"rev-vdW-DF2_zero_point_change_to_the_top_eV": -0.03, "rev-vdW-DF2_prefactor_over_the_top_at_300_°C_per_s": "2.1e+12", "log10_rate_constant_per_s": {"rev-vdW-DF2": [10.1, 10.5, 10.8], "r²SCAN+rVV10": [9.9, 10.3, 10.6], "optB88-vdW": [10.6, 10.9, 11.1], "RPBE": [9.9, 10.3, 10.7], "range": [0.7, 0.6, 0.5], "range_without_RPBE": [0.7, 0.6, 0.5]}}}, "in_rev-vdW-DF2": {"apart": {"AlH3*": "Al to 2 Al and 1 Cu; H to 1 Al (×2)", "CuCl*": "Cu to 5 Al and 1 Cu; Cl to 1 Al", "AlH3Cl*": "Al to 1 Al and 1 Cu; Cl to 1 Al; H to 1 Cu; H to 1 Al", "Cu*": "Cu to 5 Al and 1 Cu"}, "along_the_path": {"before": {"eV_against_the_top_on_the_structures_mesh": -0.2, "parting_Cu5–Cl6_Å": 2.32, "forming_Al1–Cl6_Å": 3.06, "bonded": "Al to 2 Al and 1 Cu; H to 1 Al (×2); Cu to 5 Al and 1 Cu; Cl to 1 Al"}, "top": {"eV_against_the_top_on_the_structures_mesh": 0.0, "parting_Cu5–Cl6_Å": 3.15, "forming_Al1–Cl6_Å": 2.58, "bonded": "Al to 2 Al and 1 Cu; H to 1 Al (×2); Cu to 5 Al and 1 Cu; Cl to 1 Al"}, "after": {"eV_against_the_top_on_the_structures_mesh": -0.02, "parting_Cu5–Cl6_Å": 3.63, "forming_Al1–Cl6_Å": 2.5, "bonded": "Al to 2 Al and 1 Cu; H to 1 Al (×2); Cu to 5 Al and 1 Cu; Cl to 1 Al"}}, "at_the_top": {"bonds_to_the_slab_Å": {"Al1–Cu(s)": [2.43], "Al1–Al(s)": [2.78, 2.84], "H3–Al(s)": [1.66], "H4–Al(s)": [1.86], "Cu5–Al(s)": [2.34, 2.52, 2.57, 2.57, 2.6], "Cu5–Cu(s)": [2.55], "Cl6–Al(s)": [2.3]}, "own_bonds_Å": {"Al1–H2": 1.58, "Al1–H3": 2.0, "Al1–H4": 1.71, "Al1–Cl6": 2.58}, "bader_charge_e": -2.08, "bader_charges_e": {"Al1": 2.06, "H2": -0.67, "H3": -0.78, "H4": -0.81, "Cu5": -1.05, "Cl6": -0.83}, "work_function_eV": {"clean": 4.6, "with_it": 4.84}, "d_band_centre_of_the_bonded_atoms_when_clean_eV": -3.3, "largest_move_of_a_slab_atom_Å": 0.5, "wavenumbers_cm-1": "35i 89 97 107 134 154 171 230 267 372 433 548 627 768 1006 1404 1541 1896", "structure_Å": "Al1 0.00 0.00 1.83; H2 -0.23 -0.71 3.22; H3 1.36 -1.41 1.43; H4 1.28 1.11 1.60; Cu5 -0.24 3.66 0.18; Cl6 -1.66 1.91 2.37; Al(s) 1.22 1.55 -0.21; Cu(s) -0.83 -0.05 -0.46; Al(s) 0.96 -1.70 -0.16; Al(s) 0.28 4.10 -2.07; Al(s) -1.80 5.48 -0.60; Cu(s) 2.26 3.89 -0.25; Al(s) 0.90 5.96 0.05; Al(s) -2.22 2.02 0.15"}}, "run_times": ["a search for a fragment's poses with the learned potential PET-MAD (76 atoms): 175 s on 16 vCPUs (Intel Xeon).", "a search for a step's saddles with the learned potential PET-MAD (78 atoms): 1,695 s on 16 vCPUs (Intel Xeon).", "rev-vdW-DF2 search for a saddle and its ends in our DFT code, with the learned potential PET-MAD choosing the steps, 2 runs (78 atoms): 651 to 880 s each on 16 vCPUs (AMD EPYC, Intel Xeon).", "rev-vdW-DF2 relaxation of a slab in our DFT code (72 atoms): 53 s on 16 vCPUs (Intel Xeon).", "rev-vdW-DF2 single point on a slab in our DFT code, with a search for lower electronic states, 3 runs (72 to 78 atoms): 18 to 568 s each on 16 vCPUs (AMD EPYC, Intel Xeon).", "r²SCAN+rVV10 single point on a slab in our DFT code, with a search for lower electronic states, 2 runs (72 to 78 atoms): 152 to 164 s each on 16 vCPUs (Intel Xeon).", "optB88-vdW single point on a slab in our DFT code, with a search for lower electronic states, 2 runs (72 to 78 atoms): 28 to 48 s each on 16 vCPUs (AMD EPYC).", "RPBE single point on a slab in our DFT code, with a search for lower electronic states, 2 runs (72 to 78 atoms): 21 to 26 s each on 16 vCPUs (AMD EPYC).", "searches for saddles and their ends with a learned potential, and not DFT (78 atoms): 28 s on one shared H100.", "rev-vdW-DF2 force constants of an adsorbate by finite differences in our DFT code (78 atoms): 1,037 s on 16 vCPUs (Intel Xeon)."]}